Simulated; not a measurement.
{"formula": "La3FeSiS7", "space_group": "P6_3", "property": "surface energy and band edges", "of": {"face": "(1 0 -1 0)", "termination": "half a plane of Fe, with S at 0.75 Å beneath it as cut"}, "method": {"name": "r²SCAN on a slab, with HSE06 for the band edges that are marked so", "program": "dft", "known_error": "Magnets with a gap are untested, and on ten faces of other crystals ionisation energies were on average 0.8 eV too low in r²SCAN and 0.4 eV off in HSE06, and up to 1.7 and 1.1 too low."}, "notes": ["Those differ slightly, which adds to the error of any difference between the runs, and can by itself fail a check.", "The slab was started in the crystal's magnetic order, and no other was tried at the face.", "The moments are sizes, for each element's outermost atoms, however deep those lie. Each is within a sphere whose radius is about 0.4 of its atom's shortest bond, so a change in that bond at the face changes the value by that alone.", "The cut leaves half of one plane on each side, and a face that ends in a whole plane can have very different values.", "The slab's atoms weren't shaken in DFT, so any distortion that orders the orbitals at the face may have been missed. In our tests with a U on six faces whose ions have a choice of orbitals, shaking lowered two surface energies, by 12 and 23%.", "The slab is bare and stoichiometric. A learned potential (PET-OMat) chose its cut and starting positions, from which r²SCAN relaxed it, with its middle held. A reconstruction may have been missed.", "The remaining notes are on the crystal's structure and ground state.", "r²SCAN can choose the wrong magnetic order, or give one to a crystal that really has none."], "caution": "Some of these results are doubtful; see the notes after them.", "structure": {"cell": {"a": 10.297, "c": 5.836}, "sites": [["La", "6c", 0.1264, 0.3563, 0], ["Fe", "2a", 0, 0, 0.2406], ["Si", "2b", "1/3", "2/3", 0.5826], ["S", "2b", "1/3", "2/3", 0.2226], ["S", "6c", 0.0841, 0.2376, 0.4753], ["S", "6c", 0.1144, 0.5883, 0.7199]], "relaxed_in": "r²SCAN", "starting_structure": "a calculated one from the Materials Project", "slab": {"atoms": 72, "thickness_A": 26.8, "surface_cell": {"a": 5.84, "b": 10.3, "gamma": 90.0}}}, "values": {"surface_energy_J_per_m2": 0.66, "ionisation_energy_eV": 3.65, "electron_affinity_eV": 3.24, "ionisation_energy_hse06_eV": 4.04, "electron_affinity_hse06_eV": 3.06, "gap_at_face_eV": 0.4, "tensile_surface_stress_averaged_over_directions_N_per_m": 0.3, "outer_atoms_move_out_from_slab_middle_A": {"Fe": -0.67}, "moment_within_spheres_of_topmost_atoms_μB": {"Fe": 2.74}, "their_moment_within_spheres_in_the_crystal_μB": {"Fe": 2.86}}, "ground_state": {"method": "r²SCAN", "program": "dft", "energy_above_hull_meV_per_atom": 44, "magnetic_order": "antiferromagnetic"}, "notes_on_the_results": {"notes": ["The cut breaks 10.0 Fe–S (2.55 to 2.65 Å) and 10.0 La–S (2.84 to 3.09 Å) bonds per nm², besides 3.3 Fe–Fe (2.92 Å) contacts, for the two new faces together.", "Another cut of this face, which the learned potential puts about as low or lower, wasn't calculated to the end or failed a check.", "The remaining notes are on the crystal's structure and ground state.", "Started from a learned potential's guess instead, DFT relaxes the crystal into another form, with space group P1 and 22.71 Å³ per atom, which is 7 meV per atom lower, and which the energy above the hull doesn't count.", "Without a U, the gap in r²SCAN of a compound with moments on an open d shell can be several times too narrow."]}, "run_times": {"this_property": ["The learned potential PET-OMat, first guess at the structure, which DFT may not use (24 atoms): 11 s on 4 vCPUs (AMD EPYC).", "The learned potential PET-OMat, screening and relaxations of candidate slabs, 5 runs: from 79 s (at most 96 atoms, 1 face) to 7.7 min (at most 96 atoms, 12 faces) on 16 vCPUs, summing to 18 min.", "r²SCAN relaxation in a fixed cell, 9 runs (spin-polarised, cell with vacuum): from 1.9 min (48 atoms, 8 k-points, 8 steps) to 17 min (72 atoms, 16 k-points, 5 steps) on 16 vCPUs, summing to 59 min.", "r²SCAN relaxation in a fixed cell (120 atoms, 16 k-points, spin-polarised, cell with vacuum, 7 steps): 23 min on 32 vCPUs (Intel Xeon).", "r²SCAN single point, 20 runs (spin-polarised): from 30 s (48 atoms, 3 k-points, cell with vacuum) to 28 min (120 atoms, 9 k-points, cell with vacuum) on 16 vCPUs, summing to 95 min.", "r²SCAN single point, 3 runs (spin-polarised, cell with vacuum): from 10 min (72 atoms, 40 k-points) to 54 min (120 atoms, 30 k-points) on 32 vCPUs (Intel Xeon), summing to 92 min.", "r²SCAN single point with band energies, 3 runs (spin-polarised): from 31 s (24 atoms, 45 k-points, bands at 1 k-point) to 11 min (72 atoms, 10 k-points, bands at 22 k-points, cell with vacuum) on 16 vCPUs, summing to 16 min.", "r²SCAN single point with band energies (24 atoms, 16 k-points, bands at 1 k-point, spin-polarised): 42 s on 4 vCPUs (Intel Xeon).", "r²SCAN single point with band energies (72 atoms, 40 k-points, bands at 22 k-points, spin-polarised, cell with vacuum): 15 min on 32 vCPUs (Intel Xeon).", "HSE06 single point with band energies (24 atoms, 16 k-points, bands at 1 k-point, spin-polarised): 2.1 min on 16 vCPUs (AMD EPYC).", "PBEsol+U single point, 2 runs (24 atoms, 12 k-points, spin-polarised): 23 to 24 s each on 4 vCPUs (AMD EPYC).", "PBEsol+U search for the lowest filling of the orbitals (24 atoms, 12 k-points, spin-polarised, light settings): 2.6 min on 4 vCPUs (AMD EPYC).", "HSE06 single point with band energies (24 atoms, 16 k-points, bands at 1 k-point, spin-polarised): 3.9 min on 32 vCPUs (AMD EPYC).", "HSE06 single point, 2 runs (48 atoms, spin-polarised, cell with vacuum): 5.0 min (6 k-points) and 13 min (3 k-points) on 16 vCPUs.", "HSE06 single point, 2 runs (spin-polarised, cell with vacuum): 11 min (48 atoms, 8 k-points) and 23 min (72 atoms, 4 k-points) on 32 vCPUs.", "r²SCAN single point, 3 runs (72 atoms, spin-polarised, cell with vacuum): from 17 min (9 k-points) to 35 min (36 k-points) on 16 vCPUs (Intel Xeon), summing to 86 min.", "r²SCAN single point (72 atoms, 9 k-points, spin-polarised, cell with vacuum): 43 min on 32 vCPUs (Intel Xeon).", "r²SCAN single point, with its SCF unconverged (72 atoms, 9 k-points, spin-polarised, cell with vacuum): 10 min on 16 vCPUs (AMD EPYC).", "r²SCAN relaxation in a fixed cell (72 atoms, 21 k-points, spin-polarised, cell with vacuum, 6 steps): 2.4 h on 16 vCPUs (AMD EPYC).", "Together these used 232 vCPU-hours.", "These runs were for 8 cuts of its faces together."]}}